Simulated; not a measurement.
{"formula": "K3TlBe2F8", "space_group": "P-3m1", "property": "effective masses", "method": {"name": "r²SCAN without spin–orbit coupling or phonons, as the bare bands' conductivity masses, averaged over each edge's carriers at 300 K", "program": "The DFT code and BoltzTraP2 26.3.1"}, "notes": ["A carrier's mass is the harmonic mean over directions.", "The distance to the next band is the least at one k-point, among the states within 0.1 eV of the edge.", "Spin–orbit coupling on its heavy atoms can change the masses markedly.", "Values are capped at 50 mₑ. A heavier mass is only rough, and the interpolation's noise can make it far too light.", "The remaining notes are on the crystal's structure and ground state.", "Without spin–orbit coupling, the gap in r²SCAN of a halide of Tl or Pb is typically about 10% too narrow.", "With spin–orbit coupling a gap in r²SCAN is usually too narrow, so it needn't be nearer the real one than the gap without."], "caution": "Some of these results are doubtful; see the notes after them.", "structure": {"cell": {"a": 5.581, "c": 8.605}, "sites": [["K", "1a", 0, 0, 0], ["K", "2d", "1/3", "2/3", 0.2613], ["Tl", "1b", 0, 0, 0.5], ["Be", "2d", "1/3", "2/3", 0.8001], ["F", "2d", "1/3", "2/3", 0.977], ["F", "6i", 0.1822, 0.8178, 0.7372]], "relaxed_in": "r²SCAN", "starting_structure": "a calculated one from the Alexandria database"}, "values": {"electron_mass_mₑ": 1.4, "electron_masses_by_direction_mₑ": {"in the ab plane": 1.0, "along c": 12}, "electron_density_of_states_mass_mₑ": 3.9, "effective_density_of_conduction_states_at_300_K_per_cm3": 1.9e+20, "conduction_bottom_at": "M", "distance_to_the_next_conduction_band_eV": 0.82, "hole_mass_mₑ": 16, "hole_masses_by_direction_mₑ": {"in the ab plane": 12, "along c": "over 50"}, "hole_density_of_states_mass_mₑ": 16, "effective_density_of_valence_states_at_300_K_per_cm3": 1.6e+21, "valence_top_at": "H", "distance_to_the_next_valence_band_eV": 0.87}, "ground_state": {"method": "r²SCAN", "program": "dft", "energy_above_hull_meV_per_atom": 59, "magnetic_order": "none"}, "notes_on_the_results": {"notes": ["Holes, whose edge lies at H: 11.7 mₑ in the ab plane and 82 along c, with a harmonic mean of 16.4. Their density-of-states mass, with all bands and valleys, is 16.0 mₑ. At the edge's own wavevector, the next band lies 1.14 eV lower. Among the states within 0.1 eV of the edge, that vertical distance falls to about 0.87 eV."], "on_the_method": {"known_error": "We have no test on bands as narrow as its holes', whose masses depend strongly on the functional, and whose real carriers often hop as small polarons."}}, "run_times": {"this_property": ["r²SCAN single point with band energies (14 atoms, 48 k-points, bands at 38 k-points): 14 s on 4 vCPUs (Intel Xeon).", "r²SCAN single point with band energies, 4 runs (14 atoms, 48 k-points): from 10 s (bands at 201 k-points) to 14 s (bands at 320 k-points) on 16 vCPUs (Intel Xeon), summing to 49 s.", "BoltzTraP2, band interpolation and Boltzmann transport (14 atoms, 3 bands, 452 irreducible k-points): 4 s on 4 vCPUs (Intel Xeon).", "Together these used 14 vCPU-minutes."]}}